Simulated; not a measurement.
{"formula": "Bi3B5O12", "space_group": "Pnma", "property": "point defect", "of": {"defect": "O vacancy", "site": ["O", "4c", 0.3399, 0.25, 0.1476]}, "method": {"name": "r²SCAN+rVV10 supercell at one k-point, searched from several starting structures in PBEsol, corrected for its size, and set against HSE06's band edges", "program": "VASP 6.6.1, with our DFT code for the band edges and the permittivity, and pydefect 0.10.1 for the correction", "known_error": "Seven anion vacancies' levels were 0.6 eV from measured ones on average; formation energies were 0.5 eV off for Schottky and Frenkel pairs, nearly all in halides, and a like calculation of neutral oxygen vacancies was 0.8 eV off."}, "notes": ["The remaining notes are on the crystal's structure and ground state.", "Without spin–orbit coupling, a wide gap in r²SCAN+rVV10 of an oxide of Bi is typically within about 10% of the measured edge of absorption.", "With spin–orbit coupling a gap in r²SCAN+rVV10 is usually too narrow, so it needn't be nearer the real one than the gap without."], "caution": "Some of these results are doubtful; see the notes after them.", "values": {"host_band_gap_eV": 4.7, "stable_charges": [2, 0, -1, -2], "transition_levels": [{"charges": "+2/0", "above_valence_band_eV": 2.47, "below_conduction_band_eV": 2.23}, {"charges": "0/-1", "above_valence_band_eV": 3.86, "below_conduction_band_eV": 0.84}, {"charges": "-1/-2", "above_valence_band_eV": 3.94, "below_conduction_band_eV": 0.76}], "formation_energy_with_fermi_level_at_valence_band_top_eV": {"+2": -3.47, "+1": -0.66, "0": 1.46, "-1": 5.31, "-2": 9.25}, "formation_energy_with_fermi_level_in_mid_gap_eV": 1.22, "growth_for_these_energies": {"favours_the_defect": "most", "chemical_potentials_from_elements_at_0_K_eV": {"O": -2.35}, "in_equilibrium_with": ["the phases into which the crystal would decompose, in its place", "elemental Bi", "solid BiB₃O₆ from the Materials Project", "solid Bi₄B₆O₁₅ from the Materials Project"]}, "opposite_growth": {"chemical_potentials_from_elements_at_0_K_eV": {"O": -1.1}, "in_equilibrium_with": ["the phases into which the crystal would decompose, in its place", "O₂ gas at 1000 K and 1 bar"], "adds_to_formation_energy_eV": 1.25}, "unpaired_electrons": {"+2": 0, "0": 0, "-1": 1, "-2": 0}, "capture_of_a_carrier": {"charge_before": 1, "captures": "electron", "zero_phonon_line_eV": 2.58, "relaxation_energy_eV": 1.04, "mean_phonon_energy_meV": 50, "huang_rhys_factor": null, "classical_barrier_to_nonradiative_capture_eV": 0.58, "emission_peak_if_radiative_eV": 1.55, "emission_width_at_300_K_eV": 0.62}}, "structure": {"cell": {"a": 6.524, "b": 7.714, "c": 18.446}, "sites": [["Bi", "4c", 0.0374, 0.25, 0.1857], ["Bi", "8d", 0.0136, 0.5149, 0.5968], ["B", "4c", 0.2043, 0.25, 0.9888], ["B", "4c", 0.3315, 0.25, 0.4812], ["B", "4c", 0.4352, 0.25, 0.6109], ["B", "8d", 0.1285, 0.5954, 0.2313], ["O", "4c", 0.0291, 0.25, 0.0405], ["O", "4c", 0.1378, 0.25, 0.9141], ["O", "4c", 0.1849, 0.25, 0.4265], ["O", "4c", 0.276, 0.25, 0.5532], ["O", "4c", 0.3399, 0.25, 0.1476], ["O", "4c", 0.3789, 0.25, 0.7692], ["O", "8d", 0.1126, 0.5932, 0.1569], ["O", "8d", 0.1488, 0.057, 0.2666], ["O", "8d", 0.1739, 0.5914, 0.5011]], "relaxed_in": "r²SCAN+rVV10", "starting_structure": "a calculated one from the Materials Project"}, "ground_state": {"method": "r²SCAN+rVV10", "program": "our DFT code", "energy_above_hull_meV_per_atom": 16, "magnetic_order": "none"}, "notes_on_the_results": {"notes": ["Charges from +2 to −2 were calculated, in a supercell of 160 atoms whose images lie 10.1 Å apart. There, at one mean-value k-point, away from Γ, VASP relaxed 15 defect structures with PBEsol, and then, with r²SCAN+rVV10, the best at each charge that the defect held. A relaxation stops, often at its first step in the second functional, once it is predicted to gain under 4 meV more in the first or 8 meV in the second, and that gain is counted. One that runs out of steps may have up to 50 meV left. The size correction (after Kumagai and Oba) uses a static permittivity of 9.3 to 16.3 by axis. Of two sites it is on the one that is lowest at a charge of +2, by 5.67 eV in PBEsol. Its other charges were started only there, and on another site its levels may differ. Of the nine sites that O has, only three were calculated.", "Aligned by the mean electrostatic potential, HSE06's valence-band top lies 0.57 eV below r²SCAN+rVV10's, and its conduction-band bottom 0.31 eV above r²SCAN+rVV10's, whose gap is 3.82 eV with the supercell's settings. These values leave out spin–orbit coupling, which narrows the ground state's gap by 0.42 eV. Unless it is said below, a deep level stays put while those edges move, so its depth changes by that edge's shift.", "The level (+2/0) takes more than one electron at once (negative U), and there the charge +1 lies 0.35 eV higher.", "At a charge of +2, its 3 nearest Bi (at first 2.09 to 2.25 Å away) move by 0.2 to 0.8 Å outwards. At a charge of 0, its 3 nearest Bi (at first 2.09 to 2.25 Å away) move by up to 0.4 Å inwards. At a charge of −1, with one unpaired electron and 70% of the atoms' spin on three Bi, its 3 nearest Bi (at first 2.09 to 2.25 Å away) move by 0.1 to 0.6 Å inwards. At a charge of −2, its 3 nearest Bi (at first 2.09 to 2.25 Å away) move by 0.1 to 0.7 Å inwards.", "These energies put the crystal 16 meV per atom above its competing phases of other formulas, which is within the functional's error, so it is taken as level with them, which narrows the chemical potentials' range or fixes them.", "At a charge of +1 the defect can capture an electron from the conduction-band bottom, which frees 2.58 eV. The atoms then move, by 5.9 amu^½ Å in mass-weighted distance, and give 1.04 eV to phonons, so the emission peaks at 1.55 eV. Of that relaxation, 0.24 eV is the correction for the cell's size, mostly for the ions' polarisation beyond it. The motion and its forces are only those within the cell. By the forces that set off that motion, the phonons' mean energy is 50 meV, and so the Huang–Rhys factor is 21. That makes the band 0.54 eV wide at half its height in the cold, and 0.62 eV at 300 K. The two states' parabolas cross 0.58 eV up, which is the classical barrier to capture without light. Any error in HSE06's gap passes into these energies. This capture is at the level (+1/0), 2.11 eV above the valence-band top and 2.58 eV below the conduction-band bottom. That isn't among the levels above, since the state at a charge of +1 misses being stable by 0.35 eV where it comes nearest. In that state, with one unpaired electron and 64% of the atoms' spin on one Bi, its 3 nearest Bi (at first 2.09 to 2.25 Å away) move by up to 0.2 Å outwards and 0.1 Å inwards. Stiff modes rule the phonons' mean energy, and far softer ones the atoms' motion, so that Huang–Rhys factor can't be trusted. The electron is taken from its band's edge, though by this method it first traps itself in this crystal, by 0.66 eV, which would lower the zero-phonon line by as much. In our tests in GaN, this method's emission peaks were 0.15 to 0.9 eV too low.", "It didn't settle on every site, so a lower one may have been missed.", "O₂ is taken as no richer than at 1000 K and 1 bar, and all else is at 0 K. With the Fermi level less than 1.74 eV above the valence-band top, or less than 0.07 eV below the conduction-band bottom, its energy is below zero, so it would form until it had pushed the Fermi level back.", "By this method, the last electron at a charge of −2 is bound hardly more deeply, if at all, than one that traps itself in the perfect crystal, which gains 0.66 eV with its self-interaction avoided. So it may belong or pass to the host, and that charge may not be stable. The charge −1 is stable by only 0.04 eV, which is within this method's error, so it may not be stable at all. In such a compound of Bi, HSE06's gap may be too wide as well as too narrow, and the levels' depths err with it. The edges' error also passes into the formation energies of charged states, and of those with a shallow or localised carrier.", "The remaining notes are on the crystal's structure and ground state.", "The ground state's band edges weren't searched for again with spin–orbit coupling, so its gap with that may be too wide."]}, "run_times": {"this_property": ["Our DFT code, r²SCAN single point, 2 runs (80 atoms): 17 s (12 k-points) and 36 s (48 k-points) on 16 vCPUs (AMD EPYC).", "Our DFT code, r²SCAN single point with band energies, 3 runs (80 atoms, 12 k-points): from 23 s (bands at 7 k-points) to 51 s (bands at 22 k-points) on 16 vCPUs, summing to 1.7 min.", "Our DFT code, HSE06 single point with band energies (80 atoms, 9 k-points, bands at 5 k-points): 8.7 min on 32 vCPUs (AMD EPYC).", "Our DFT code, r²SCAN single point with band energies (80 atoms, 30 k-points, bands at 4 k-points): 28 s on 16 vCPUs (Intel Xeon Platinum 8375C).", "Our DFT code, r²SCAN DFPT Γ-point phonons, permittivity and Born charges with their ground state (80 atoms, 12 k-points, further k-points of its own for the field's response): 4.8 min on 16 vCPUs (AMD EPYC).", "pydefect, finite-size charge corrections, 16 runs: 2 to 5 s each on 4 vCPUs, summing to 53 s.", "Its runs, timed or not, include those on the perfect crystal, and any on an element, but not those behind its hull of competing phases."]}}